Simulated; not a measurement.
{"formula": "Ce2Br5", "space_group": "P2_1/m", "property": "Bader charges", "method": {"name": "r²SCAN+U (U = 1 eV on Ce), with Bader's analysis of the density", "program": "our DFT code", "known_error": "In our tests on over 100 crystals, our DFT code's and VASP's mean charges of an element differed by 0.01 e in the median, and by about 0.3 e at most, in perchlorates, where our DFT code's match a calculation with all the electrons."}, "notes": ["A Bader charge is not an oxidation state: in a salt it's usually smaller, and in an alloy it also counts how the atoms share the space.", "Our own script averages the atoms' charges, and gives any maximum of the density on a bond between two like atoms of a non-metal or metalloid to those atoms.", "The remaining notes are on the crystal's structure and ground state.", "In our tests on UO₂, CeO₂ and CeF₃, the gap in r²SCAN+U was about 1 to 3 eV too narrow (against the measured gaps in Chen and Kaltsoyannis, J. Phys. Chem. C 126, 11426, 2022; Lukens et al., Chemical Science, 2023; and Itoh et al., Journal of Luminescence, 2009).", "r²SCAN+U can choose the wrong magnetic order, or give one to a crystal that really has none."], "caution": "The crystal's structure or ground state is in some doubt; see the notes after the results.", "structure": {"cell": {"a": 7.922, "b": 4.257, "c": 13.634, "beta": 90.73}, "sites": [["Ce", "2e", 0.0672, 0.25, 0.3388], ["Ce", "2e", 0.5719, 0.25, 0.8435], ["Br", "2e", 0.1524, 0.25, 0.5676], ["Br", "2e", 0.3091, 0.25, 0.0124], ["Br", "2e", 0.6572, 0.25, 0.6258], ["Br", "2e", 0.6661, 0.25, 0.2274], ["Br", "2e", 0.9535, 0.25, 0.8225]], "relaxed_in": "r²SCAN+U (U = 1 eV on Ce)", "starting_structure": "a calculated one from the Materials Project"}, "values": {"mean_charges_e": {"Ce": 1.77, "Br": -0.71}, "mean_basin_volumes_Å3": {"Ce": 22.8, "Br": 35.8}}, "ground_state": {"method": "r²SCAN+U", "program": "our DFT code", "energy_above_hull_meV_per_atom": 0, "magnetic_order": "ferromagnetic", "kind_of_order_is_decided_in_this_method": false}, "notes_on_the_results": {"notes": ["The basins leave out 2% of the cell, where the density is under 0.001 electrons per bohr³.", "The remaining notes are on the crystal's structure and ground state.", "The magnetic order is undecided, since the lowest states are too close to rank with confidence.", "An order of the f orbitals shifts atoms by up to 0.03 Å, which is averaged out in the structure that is given."]}, "run_times": {"this_property": ["Our DFT code, r²SCAN+U single point with Bader charges (14 atoms, 96 k-points, spin-polarised): 3.2 min on 16 vCPUs (AMD EPYC)."]}}